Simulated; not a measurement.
{"formula": "Y3FeCo8", "space_group": "R-3m", "property": "electric field gradients and quadrupole couplings", "method": {"name": "r²SCAN", "program": "dft", "known_error": "In our tests on 74 crystals, none a known magnet or with a U, 83 quadrupole couplings lay typically 10% from the measured ones, but small ones can be far off, and in four salts with nearly degenerate d orbitals Fe's Mössbauer splittings were mostly 1.6 to 3 times too large."}, "notes": ["The gradients are for atoms at rest. Vzz is the tensor's principal value of largest size. A coupling is the size of eQVzz/h, for the isotope's tabulated quadrupole moment Q (Stone, IAEA, INDC(NDS)-0833, 2021). A site's number counts its element's sites in the structure's order.", "The gradients are those of the magnetic state, whose order, uneven filling of the orbitals or slight distortion can give a site a gradient or an asymmetry that the structure's symmetry forbids. Where it makes a site's atoms differ, the largest is given. An NQR line leaves out the hyperfine field of that order, which would split it.", "The remaining notes are on the crystal's structure and ground state.", "r²SCAN puts the magnetic metals Cr, Fe and Co too low in energy beside many of their compounds, so one that has been made can seem unstable, most of all where that element is among its competing phases.", "r²SCAN can give a metal moments that are too large, or that the real one lacks, and can choose the wrong order."], "caution": "Some of these results are doubtful; see the notes after them.", "values": {"sites": {"Y1": {"Vzz_1e21_V_per_m2": 8.34, "asymmetry": 0.0}, "Y2": {"Vzz_1e21_V_per_m2": 0.68, "asymmetry": 0.0}, "Fe": {"Vzz_1e21_V_per_m2": -3.3, "asymmetry": 0.0}, "Co1": {"Vzz_1e21_V_per_m2": -3.11, "asymmetry": 0.0, "Vzz_axis": "along c", "isotope": "59Co", "quadrupole_coupling_size_MHz": 31.6, "highest_NQR_line_MHz": 6.77}, "Co2": {"Vzz_1e21_V_per_m2": 4.2, "asymmetry": 0.58, "Vzz_axis": "at right angles to c", "isotope": "59Co", "quadrupole_coupling_size_MHz": 42.7, "highest_NQR_line_MHz": 8.83}}}, "structure": {"cell": {"a": 5.085, "c": 23.713}, "sites": [["Y", "3a", 0, 0, 0], ["Y", "6c", 0, 0, 0.142], ["Fe", "3b", 0, 0, 0.5], ["Co", "6c", 0, 0, 0.3303], ["Co", "18h", 0.1691, 0.8309, 0.2528]], "relaxed_in": "r²SCAN", "starting_structure": "a calculated one from the Open Quantum Materials Database"}, "ground_state": {"method": "r²SCAN", "program": "dft", "energy_above_hull_meV_per_atom": 60, "magnetic_order": "ferromagnetic"}, "notes_on_the_results": {"notes": ["By Löwdin's projections, Co1's d orbitals hold 7.74 electrons, and dxy + dx²−y² − (dxz + dyz)/2 − dz² is +0.09, with z along the axis of Vzz; Co2's d orbitals hold 7.79 electrons, and dxy + dx²−y² − (dxz + dyz)/2 − dz² is −0.02, with z along the axis of Vzz. These counts move charge from anions to cations, so they compare only between sites with like neighbours, and to about 0.03 electron. A positive imbalance makes Vzz more positive, but uneven p orbitals, which aren't counted, often outweigh it.", "At Y1, Y2 and Fe, a coarser mesh of k-points may change the gradient by up to a quarter, or by 0.04 × 10²¹ V/m² where it is small."]}, "run_times": {"this_property": ["r²SCAN single point with electric field gradients, 2 runs (12 atoms, spin-polarised): 31 s (500 k-points) and 53 s (1,323 k-points) on 16 vCPUs (AMD EPYC).", "r²SCAN single point (12 atoms, 500 k-points, spin-polarised): 37 s on 16 vCPUs (AMD EPYC).", "Together these used 32 vCPU-minutes."]}}